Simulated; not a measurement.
{"formula": "KUO2(SO4)(OH)·H2O", "space_group": "P2_1/c", "property": "relaxed structure and formation energy", "method": {"name": "r²SCAN", "program": "dft", "known_error": "On compounds of Pa to Cm in our tests, with or without rVV10, it missed over 50 measured formation enthalpies by 0.07 to 0.08 eV per atom and 147 volumes by 2.2% on average. Its competing phases and elements may have used any of our builds. Put on one zero, their energies agreed within 0.13 meV per atom in nine of ten, but about one magnetic run in fifty ended in another state."}, "notes": ["The values with spin–orbit coupling rest on a further run, with no atom moved. All the others leave it out. With Pa to Cm we haven't tested the coupling's effect on the formation energy against measurement, and it can differ much between functionals and between programs.", "The hull is built from a list of measured and predicted phases of these elements, in the same method. Most of those were relaxed by a learned potential and then loosely by DFT, which in a few left the potential's cell as it was.", "In our tests the cohesive energies of Th to Cm missed by up to 1 eV per atom.", "The formation energy leaves out zero-point energy, which matters with so much hydrogen.", "A label such as H1 counts that element's sites, in the structure's order.", "Uranium has no stable isotope, so this crystal is radioactive.", "Where empty 5f levels set the gap, that in r²SCAN can be far narrower than a hybrid functional's, and we haven't tested it against measurement.", "With spin–orbit coupling a gap in r²SCAN is usually too narrow, so it needn't be nearer the real one than the gap without."], "caution": "Some of these results are doubtful; see the notes after them.", "values": {"formation_energy_eV_per_atom": -2.01, "energy_above_hull_meV_per_atom": 0, "cohesive_energy_eV_per_atom": 4.8, "band_gap_eV": 2.65, "gap_is_direct": true, "least_direct_gap_eV": 2.65, "density_g_per_cm3": 4.23, "volume_Å3_per_atom": 12.34, "magnetic_order": "none", "formation_energy_with_spin_orbit_eV_per_atom": -2.017, "band_gap_with_spin_orbit_eV": 2.31, "least_direct_gap_with_spin_orbit_eV": 2.31, "dimensions_of_bonding": 3, "is_polar": false, "nearest_neighbours_Å": {"H–O": 0.97, "S–O": 1.47, "U–O": 1.78, "K–O": 2.69}, "neighbours": {"K": "10 O at 2.69 to 3.18 Å", "U": "7 O (2 at 1.78 to 1.79 and 5 at 2.29 to 2.51 Å, the nearest two 174° apart)", "H1": "1 O at 0.99 Å, facing 1 O at 1.72 Å (O–H···O 167°)", "H2": "1 O at 0.97 Å, facing 1 O at 2.31 Å (O–H···O 144°)", "H3": "1 O at 0.98 Å, facing 1 O at 1.82 Å (O–H···O 176°)", "S": "4 O (2 at 1.47, 1 at 1.49 and 1 at 1.50 Å)", "O1 and O2": "1 S at 1.47 Å and 2 K at 2.76 to 2.99 Å", "O3": "1 S at 1.50 Å, 1 U at 2.41 Å and 2 K at 2.99 and 3.18 Å", "O4": "1 U at 1.79 Å and 2 K at 2.84 and 2.91 Å", "O5": "2 H at 0.97 and 0.99 Å (107° apart), 1 U at 2.51 Å and 1 K at 3.16 Å", "O6": "1 S at 1.49 Å and 1 U at 2.43 Å", "O7": "1 U at 1.78 Å and 1 K at 2.69 Å", "O8": "1 H at 0.98 Å and 2 U at 2.29 and 2.35 Å (U–O–U 129°)"}, "shortest_distances_of_other_pairs_Å": {"K–S": 3.54}, "lowest_mixture_of_other_formulas": [{"formula": "KUO2(SO4)(OH)", "space_group": "Pbca", "share_of_atoms": 0.786, "formation_energy_eV_per_atom": -2.27}, {"formula": "H2O", "space_group": "Cmc2_1", "share_of_atoms": 0.214, "formation_energy_eV_per_atom": -1.045, "structure_is_from": "the Materials Project"}], "energy_above_that_mixture_meV_per_atom": -2}, "measured": ["Measured at an unlisted temperature: a = 8.046 Å, b = 7.926 Å, c = 11.321 Å and β = 107.73° (Plasil et al., American Mineralogist, 2012; COD 9014651). The relaxed volume is 0.5% larger. In the measured cell, the relaxed fractional coordinates put every atom but H within 0.14 Å of its measured place, and every H within 0.36 Å. A measured place of H is often rough, above all where it was found with X-rays, which hardly see H and put it too near the atom that it is bonded to.", "Measured: volume 12.28 Å³/atom (diffraction).", "Measured: volume 12.30 Å³/atom (293 K, diffraction)."], "structure": {"cell": {"a": 8.062, "b": 7.913, "c": 11.363, "beta": 107.63}, "sites": [["K", "4e", 0.0663, 0.0407, 0.2997], ["U", "4e", 0.4219, 0.1007, 0.7048], ["H", "4e", 0.1393, 0.1934, -0.0099], ["H", "4e", 0.3285, 0.1212, 0.0192], ["H", "4e", 0.3345, 0.6672, 0.3452], ["S", "4e", 0.2033, 0.7346, 0.5364], ["O", "4e", 0.0759, 0.6673, 0.5935], ["O", "4e", 0.1497, 0.706, 0.4024], ["O", "4e", 0.2184, 0.5784, 0.0595], ["O", "4e", 0.2457, 0.1672, 0.7594], ["O", "4e", 0.2636, 0.2231, 0.0221], ["O", "4e", 0.3762, 0.6527, 0.5917], ["O", "4e", 0.4104, 0.5132, 0.8483], ["O", "4e", 0.428, 0.6481, 0.3082]], "relaxed_in": "r²SCAN", "before_relaxation": {"source": "a measured one from the Crystallography Open Database", "space_group": "P2_1/c", "cell": {"a": 8.046, "b": 7.926, "c": 11.321, "beta": 107.73}, "sites": [["K", "4e", 0.0606, 0.0351, 0.2977], ["U", "4e", 0.4246, 0.1013, 0.7013], ["H", "4e", 0.159, 0.195, 0.002], ["H", "4e", 0.325, 0.145, 0.008], ["H", "4e", 0.359, 0.637, 0.335], ["S", "4e", 0.2038, 0.7344, 0.5394], ["O", "4e", 0.0797, 0.6668, 0.5974], ["O", "4e", 0.1482, 0.7038, 0.4062], ["O", "4e", 0.2158, 0.5791, 0.0607], ["O", "4e", 0.2518, 0.1747, 0.756], ["O", "4e", 0.2654, 0.2336, 0.0135], ["O", "4e", 0.3786, 0.6579, 0.5946], ["O", "4e", 0.4108, 0.5149, 0.8545], ["O", "4e", 0.4336, 0.6436, 0.3097]]}}, "notes_on_the_results": {"notes": ["DFT reaches this structure both by itself and after a learned potential has taken the relaxation's first steps. No distortion of lower symmetry was looked for, except any that an order of spins or orbitals brings, so the crystal may be unstable against one.", "Through its 7 O, U shares corners with 2 U and 2 S. Through its 4 O, S shares corners with 2 U. That count leaves out K.", "The formation energy is relative to bcc K, α-U, H₂ molecules, orthorhombic S₈ and O₂ molecules.", "The relaxed crystal is itself among the listed phases, one from the Materials Project, and the Materials Project or the COD lists a sample in its space group.", "No moments survive from a start with parallel spins.", "The band gap is direct, at the zone-boundary point k = (0.5, 0, 0). Here k is in the reciprocal axes of the conventional cell.", "Its band edges weren't searched for again with spin–orbit coupling, so its gap with that may be too wide."]}, "run_times": {"relaxation_and_ground_state": ["The learned potential PET-OMat, first guess at the structure, which DFT may not use (56 atoms): 27 s on 4 vCPUs (AMD EPYC).", "r²SCAN single point, 4 runs (56 atoms): from 10 s (12 k-points) to 32 s (18 k-points, spin-polarised) on 16 vCPUs, summing to 79 s.", "r²SCAN relaxation, 2 runs (56 atoms, 12 k-points): 1.9 min (12 steps) and 2.0 min (10 steps) on 16 vCPUs (AMD EPYC).", "r²SCAN single point with band energies, 2 runs (56 atoms, 18 k-points): 32 s (bands at 63 k-points) and 32 s (bands at 17 k-points) on 16 vCPUs (AMD EPYC).", "r²SCAN+SOC single point with band energies (56 atoms, 12 k-points, bands at 11 k-points): 40 s on 16 vCPUs (AMD EPYC).", "Together these used 1.9 vCPU-hours."]}}